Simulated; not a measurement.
{"formula": "Ti6VMn2", "space_group": "C2/m", "property": "orbital make-up of the electronic states", "method": {"name": "r²SCAN, with Löwdin's projections of the states", "program": "our DFT code", "known_error": "In our tests on 61 crystals, our DFT code and VASP agreed within 0.05 eV on a centre and 1 point on a share nine times in ten, but another choice of orbitals often changes a share by 10 to 60% of itself, and typically moves a centre by 0.1 eV, or by 0.3 for an early metal's d and 0.7 for a metal's p."}, "notes": ["Our DFT code projects the states on free atoms' orbitals, made orthogonal by Löwdin's method, and our own script averages over energy, so counts and shares are approximate.", "A shell's centre is the mean energy of the middle 80% of its filled states, over all its element's atoms, and its marks are the means around their 10% and 90% points. Its count includes its share of the bonds, so a formally empty shell has one too.", "Energies are from the Fermi level, and states are counted down to −12 eV, or −17 for Ti 3d and V 3d. A shell may have gaps between its marks, so its centre is a mean and needn't be a level. Weight in a distant band can pull a mark far out, and the centre too.", "Densities of states are of both spins, and are converged to about 5%, except beside narrow peaks and in dips. Those at the Fermi level are averaged over about 0.1 eV, so beside a steep edge they take in its tail.", "The rest of the states lies in shells that aren't named, such as most elements' outer s, or in no orbital, as between the atoms. Most metals' empty p shells aren't projected on, so their neighbours' counts and shares take in part of that weight.", "The remaining notes are on the crystal's structure and ground state.", "r²SCAN can give a metal moments that are too large, or that the real one lacks, and can choose the wrong order."], "values": {"filled_shells": {"Ti 3d": {"electrons_per_atom": 3.0, "centre_eV": -1.43, "lower_mark_eV": -3.0, "upper_mark_eV": -0.3}, "V 3d": {"electrons_per_atom": 4.0, "centre_eV": -1.67, "lower_mark_eV": -3.2, "upper_mark_eV": -0.6}, "Mn 3d": {"electrons_per_atom": 5.8, "centre_eV": -2.54, "lower_mark_eV": -3.5, "upper_mark_eV": -0.9}}, "states_at_the_fermi_level_per_eV_per_atom": 0.99, "mean_states_per_eV_per_atom_in_ranges_from_the_fermi_level": {"−1.5 to 0 eV": 1.18, "−0.3 to 0 eV": 0.94, "0 to 0.3 eV": 1.16, "0 to 1.5 eV": 1.34}, "shares_at_the_fermi_level_percent": {"Ti 3d": 68, "Mn 3d": 13, "V 3d": 5, "the rest": 14}, "states_at_the_fermi_level_per_eV_per_atom_of_its_element": {"Ti 3d": 1.01, "V 3d": 0.47, "Mn 3d": 0.58}}, "structure": {"cell": {"a": 10.237, "b": 3.044, "c": 9.54, "beta": 106.38}, "sites": [["Ti", "4i", 0.0162, 0, 0.3479], ["Ti", "4i", 0.3368, 0, 0.1187], ["Ti", "4i", 0.3088, 0, 0.4083], ["V", "2a", 0, 0, 0], ["Mn", "4i", 0.3509, 0, 0.8062]], "relaxed_in": "r²SCAN", "starting_structure": "a calculated one from the Alexandria database"}, "ground_state": {"method": "r²SCAN", "program": "our DFT code", "energy_above_hull_meV_per_atom": 66, "magnetic_order": "antiferromagnetic"}, "notes_on_the_results": {"notes": ["Within 1.5 eV of the Fermi level the density of states, per eV and atom and averaged over about 0.1 eV, is highest (1.62) at +0.60 eV. Within 1.5 eV of the Fermi level it is lowest (0.90) at −0.20 eV."]}, "run_times": {"this_property": ["Our DFT code, r²SCAN single point with density of states (18 atoms, 192 k-points, 1,078-point k-mesh for the density of states, spin-polarised): 3.9 min on 16 vCPUs (AMD EPYC)."]}}